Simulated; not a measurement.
{"formula": "CaLa4Y15", "space_group": "P4/mmm", "property": "a calculation that gave no result", "of": {"calculation": "a calculation of field gradients", "settings": {"element": "La", "spin_orbit": false}}, "method": {"name": "a calculation of field gradients, for the crystal as relaxed in r²SCAN", "program": "dft"}, "notes": ["The remaining notes are on the crystal's structure and ground state.", "r²SCAN can give a metal moments that are too large, or that the real one lacks, and can choose the wrong order."], "caution": "The crystal's structure or ground state is in some doubt; see the notes after the results.", "structure": {"cell": {"a": 5.174, "c": 26.13}, "sites": [["Ca", "1a", 0, 0, 0], ["La", "2g", 0, 0, 0.2022], ["La", "2g", 0, 0, 0.4003], ["Y", "1c", 0.5, 0.5, 0], ["Y", "2e", 0, 0.5, 0.5], ["Y", "2h", 0.5, 0.5, 0.2009], ["Y", "2h", 0.5, 0.5, 0.4], ["Y", "4i", 0, 0.5, 0.1038], ["Y", "4i", 0, 0.5, 0.3011]], "relaxed_in": "r²SCAN", "starting_structure": "a calculated one from the Alexandria database"}, "ground_state": {"method": "r²SCAN", "program": "dft", "energy_above_hull_meV_per_atom": 56, "magnetic_order": "antiferromagnetic"}, "notes_on_the_results": {"notes": ["The electrons settled in another state when they were calculated again.", "The remaining notes are on the crystal's structure and ground state.", "In its magnetic order, a distortion strains the crystal by up to 0.2% and shifts atoms by up to 0.02 Å, which is averaged out in the structure that is given."]}, "run_times": {"this_calculation": ["r²SCAN single point with electric field gradients, with its SCF unconverged, 2 runs (40 atoms, 72 k-points, spin-polarised): 21 to 64 min each on 16 vCPUs.", "r²SCAN single point with electric field gradients (40 atoms, 72 k-points, spin-polarised): 24 min on 32 vCPUs (AMD EPYC).", "r²SCAN single point with electric field gradients, 3 runs (40 atoms, 36 k-points, spin-polarised): 36 to 51 min each on 16 vCPUs (AMD EPYC), summing to 2.3 h.", "Together these used 73 vCPU-hours."]}}